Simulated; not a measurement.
{"formula": "C13H10BrN3O2", "space_group": "P-1", "property": "Bader charges", "method": {"name": "r²SCAN+rVV10, with Bader's analysis of the density", "program": "our DFT code", "known_error": "In our tests on over 100 crystals, our DFT code's and VASP's mean charges of an element differed by 0.01 e in the median, and by about 0.3 e at most, in perchlorates, where our DFT code's match a calculation with all the electrons."}, "notes": ["Sites are numbered by element in the order of the structure's list, and are given only where an element's atoms differ by 0.05 e or more.", "A Bader charge is not an oxidation state: in a salt it's usually smaller, and in an alloy it also counts how the atoms share the space.", "Our own script averages the atoms' charges, and gives any maximum of the density on a bond between two like atoms of a non-metal or metalloid to those atoms.", "The remaining notes are on the crystal's structure and ground state.", "In a crystal of molecules, the gap in r²SCAN+rVV10 was typically 35 to 45% narrower than by G₀W₀ in our tests."], "structure": {"cell": {"a": 7.358, "b": 7.834, "c": 11.07, "alpha": 72.72, "beta": 84.94, "gamma": 74.43}, "sites": [["C", "2i", -0.015, 0.1157, 0.3246], ["C", "2i", 0.0391, 0.0261, 0.7201], ["C", "2i", 0.0768, 0.7037, 0.748], ["C", "2i", 0.1225, 0.9933, 0.8341], ["C", "2i", 0.1595, 0.6649, 0.8656], ["C", "2i", 0.1831, 0.8095, 0.9101], ["C", "2i", 0.2177, 0.4816, 0.9465], ["C", "2i", 0.2653, 0.7661, 0.0319], ["C", "2i", 0.3166, 0.5901, 0.1068], ["C", "2i", 0.329, 0.2609, 0.1145], ["C", "2i", 0.4169, 0.3281, 0.6229], ["C", "2i", 0.4028, 0.1617, 0.2417], ["C", "2i", 0.4905, 0.1338, 0.6138], ["H", "2i", 0.0581, 0.5915, 0.7158], ["H", "2i", 0.0542, 0.0847, 0.4137], ["H", "2i", 0.1403, 0.1062, 0.8656], ["H", "2i", 0.2866, 0.8777, 0.0637], ["H", "2i", 0.3146, 0.3321, 0.7002], ["H", "2i", 0.3488, 0.4159, 0.5342], ["H", "2i", 0.3802, 0.0798, 0.5907], ["H", "2i", 0.3774, 0.5471, 0.1996], ["H", "2i", 0.3964, 0.8784, 0.4564], ["H", "2i", 0.469, 0.6169, 0.3612], ["O", "2i", 0.4291, 0.2384, 0.3171], ["O", "2i", 0.4345, 0.9802, 0.2627], ["N", "2i", 0.2114, 0.3225, 0.9288], ["N", "2i", 0.2813, 0.1867, 0.0334], ["N", "2i", 0.2908, 0.4496, 0.0636], ["Br", "2i", 0.0505, 0.7255, 0.3817]], "relaxed_in": "r²SCAN+rVV10", "starting_structure": "a measured one from the Crystallography Open Database"}, "values": {"mean_charges_e": {"C": 0.34, "H": 0.08, "O": -1.18, "N": -0.92, "Br": -0.09}, "charges_of_unlike_sites_e": {"C1": 0.01, "C2": -0.12, "C3": 0.0, "C4": 0.03, "C5": 0.03, "C6": 0.01, "C7": 0.96, "C8": 0.02, "C9": 0.34, "C10": 1.0, "C11": 0.0, "C12": 1.7, "C13": 0.43, "H1": 0.09, "H2": 0.07, "H3": 0.15, "H4": 0.16, "H5": 0.05, "H6": 0.02, "H7": 0.05, "H8": 0.15, "H9": 0.05, "H10": 0.01, "O1": -1.22, "O2": -1.14, "N1": -0.7, "N2": -0.68, "N3": -1.37}, "mean_basin_volumes_Å3": {"C": 9.2, "H": 6.2, "O": 16.7, "N": 13.3, "Br": 35.9}}, "ground_state": {"method": "r²SCAN+rVV10", "program": "our DFT code", "energy_above_hull_meV_per_atom": 290, "magnetic_order": "none"}, "notes_on_the_results": {"notes": ["The remaining notes are on the crystal's structure and ground state.", "Its volume ends 7% smaller than in the measured structure from which it began. The calculation leaves out thermal and zero-point expansion."]}, "run_times": {"this_property": ["Our DFT code, r²SCAN+rVV10 single point with Bader charges (58 atoms, 75 k-points): 56 s on 16 vCPUs (Intel Xeon)."]}}